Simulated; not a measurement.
{"formula": "LaPd4As3", "space_group": "P4/mmm", "property": "electric field gradients and quadrupole couplings", "method": {"name": "r²SCAN", "program": "dft", "known_error": "In our tests on 74 crystals, 83 quadrupole couplings of various elements lay typically 10% from the measured ones, and within 25% four times in five, though small ones can be far off."}, "notes": ["The gradients are for atoms at rest. Vzz is the tensor's principal value of largest size. A coupling is the size of eQVzz/h, for the isotope's tabulated quadrupole moment Q (Stone, IAEA, INDC(NDS)-0833, 2021). A site's number counts its element's sites in the structure's order."], "caution": "Some of these results are doubtful; see the notes after them.", "values": {"sites": {"La": {"Vzz_1e21_V_per_m2": -0.22, "asymmetry": 0.0, "isotope": "139La", "quadrupole_coupling_size_MHz": 1.09, "highest_NQR_line_MHz": 0.234}, "Pd": {"Vzz_1e21_V_per_m2": null}, "As1": {"Vzz_1e21_V_per_m2": 5.66, "asymmetry": 0.0, "Vzz_axis": "along c", "isotope": "75As", "quadrupole_coupling_size_MHz": 42.5, "highest_NQR_line_MHz": 21.3}, "As2": {"Vzz_1e21_V_per_m2": 15.2, "asymmetry": 0.0, "Vzz_axis": "along c (towards a neighbouring As)", "isotope": "75As", "quadrupole_coupling_size_MHz": 114, "highest_NQR_line_MHz": 57.2}}}, "structure": {"cell": {"a": 4.271, "c": 8.146}, "sites": [["La", "1a", 0, 0, 0], ["Pd", "4i", 0, 0.5, 0.3245], ["As", "1b", 0, 0, 0.5], ["As", "2h", 0.5, 0.5, 0.1552]], "relaxed_in": "r²SCAN", "starting_structure": "a calculated one from the Alexandria database"}, "ground_state": {"method": "r²SCAN", "program": "dft", "energy_above_hull_meV_per_atom": 63, "magnetic_order": "none"}, "notes_on_the_results": {"notes": ["In 10²¹ V/m², Vzz comes out as +3.25 (asymmetry 0.81) at Pd. That isn't given as a value, since it's what is left of large parts that cancel, on which our codes have disagreed.", "By Löwdin's projections, As1's p orbital along the axis of Vzz holds 1.14 electrons, and the two across it 1.23 each on average; As2's p orbital along the axis of Vzz holds 1.02 electrons, and the two across it 1.29 each on average. These counts move charge from anions to cations, so they compare only between sites with like neighbours, and to about 0.03 electron. In our tests such counts followed large changes of a gradient, but not always those of about 10%.", "At La, a coarser mesh of k-points may change the gradient by up to a quarter, or by 0.04 × 10²¹ V/m² where it is small.", "Where the asymmetry is near 1, Vzz's sign and axis say little."]}, "run_times": {"this_property": ["r²SCAN single point with electric field gradients (8 atoms, 2,700 k-points): 16 s on 16 vCPUs (AMD EPYC).", "r²SCAN single point with electric field gradients (8 atoms, 1,210 k-points): 25 s on 4 vCPUs (AMD EPYC).", "r²SCAN single point (8 atoms, 576 k-points): 32 s on 4 vCPUs (Intel Xeon).", "Together these used 8.1 vCPU-minutes."]}}